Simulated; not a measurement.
{"formula": "BaSr4Ca3", "space_group": "P4/nmm", "property": "a calculation that gave no result", "of": {"calculation": "a sum over the Fermi surface"}, "method": {"name": "a sum over the Fermi surface, for the crystal as relaxed in r²SCAN", "program": "dft"}, "caution": "Some of these results are doubtful; see the notes after them.", "structure": {"origin_choice": 2, "cell": {"a": 9.355, "c": 9.547}, "sites": [["Ba", "2c", 0.25, 0.25, 0.2657], ["Sr", "4d", 0, 0, 0], ["Sr", "4f", 0.75, 0.25, 0.265], ["Ca", "2c", 0.25, 0.25, 0.734], ["Ca", "4e", 0, 0, 0.5]], "relaxed_in": "r²SCAN", "starting_structure": "a calculated one from the Alexandria database"}, "ground_state": {"method": "r²SCAN", "program": "dft", "energy_above_hull_meV_per_atom": 22, "magnetic_order": "none", "kind_of_order_is_decided_in_this_method": false}, "notes_on_the_results": {"notes": ["Those differ slightly, which adds to the error of any difference between the runs, and can by itself fail a check.", "The electrons settled in another state when the bands were calculated.", "The remaining notes are on the crystal's structure and ground state.", "The crystal's relaxation moved far from the starting structure.", "The crystal's relaxation began in space group Pmmn with 16 atoms in the primitive cell, and ended within 0.03 Å of the higher symmetry of space group P4/nmm.", "The magnetic order is undecided, since the runs disagree on how the lowest states rank. No moments are counted, by the atomic spheres and the net moment, but the run that gives the ground state's energy is spin-polarised, which the real crystal may not be. Its spin density's absolute value adds up to 0.43 μB per atom. Other results here may be for a state without spin.", "In the search of magnetic orders, one start lost its moments as it relaxed, and ended about 13 meV per atom below the ground state that is given, in another structure. So the crystal has a lower form.", "One run lost its moments, probably by going astray, so a state with moments probably lies lower."]}, "run_times": {"this_calculation": ["r²SCAN single point with band energies, 3 runs (16 atoms, bands at 26 k-points): from 12 s (120 k-points) to 86 s (120 k-points, spin-polarised) on 16 vCPUs, summing to 2.0 min.", "r²SCAN single point with band energies, 2 runs (16 atoms, 120 k-points, bands at 26 k-points): 42 s to 2.9 min each on 16 vCPUs (Intel Xeon).", "Together these used 89 vCPU-minutes."]}}